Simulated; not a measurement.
{"series": "The hops that limit the travel of guests between the sites in fcc Au", "what_changes": "the guest", "about": "These values are gathered from the members' own records, and the series may have further members that aren't given here. A pair of members is compared in the methods that have both. The methods disagree on it if two put it in opposite orders, each by more than any stated margin, and it's otherwise too close to tell if one is within that margin. Signs are counted likewise. A percentage is null where the mean size is within the margin. Agreement between methods doesn't show that they're right.", "quantities": [{"quantity": "the migration volume, in Å³", "methods_and_checks": ["Plane-wave PAW DFT, from supercells' stresses, with each method on its own lattice. This kind missed its check against measurements. The main methods missed five measured migration volumes, all small and four of them in metals, by 93% of their mean size on average, and one in its sign. PBEsol came within 15% on average of ten activation volumes of diffusion in Cu, Ag, Au and Al, but those are mostly the vacancy's formation. Five interstitials' anisotropies at rest in bcc metals came within 4% on average, though four were measured only as one range. No compound or saddle's anisotropy was checked. The k-mesh suits the barrier and the migration volume, in which its error mostly cancels, but is coarse for each state's own relaxation volume and dipole. "], "members": [{"member": "an interstitial B", "PBEsol": 3.0, "r²SCAN": 3.2, "RPBE": 3.4}, {"member": "an interstitial C", "PBEsol": -0.6, "r²SCAN": -0.7, "RPBE": -0.9}, {"member": "an interstitial F", "PBEsol": -0.6, "r²SCAN": -0.4, "RPBE": -0.3}, {"member": "an interstitial H", "PBEsol": -0.9, "r²SCAN": -0.4, "RPBE": -0.5}, {"member": "an interstitial N", "PBEsol": -0.1, "r²SCAN": -0.3, "RPBE": -0.2}, {"member": "an interstitial O", "PBEsol": 0.0, "r²SCAN": -0.1, "RPBE": -0.7}], "agreement": {"margin": 0.7, "all methods": {"on_each_member's_sign": {"agree": 1, "disagree": 0, "too_close_to_tell": 5}, "on_each_pair's_order": {"agree": 5, "disagree": 0, "too_close_to_tell": 10}}, "r²SCAN against PBEsol": {"on_each_member's_sign": {"agree": 1, "disagree": 0, "too_close_to_tell": 5}, "on_each_pair's_order": {"agree": 5, "disagree": 0, "too_close_to_tell": 10}, "mean_difference": 0.0833, "mean_absolute_difference_as_percent_of_the_mean_size": 25.0, "mean_absolute_difference_in_changes_between_members_as_percent_of_their_mean_size": 21.6}, "RPBE against PBEsol": {"on_each_member's_sign": {"agree": 1, "disagree": 0, "too_close_to_tell": 5}, "on_each_pair's_order": {"agree": 5, "disagree": 0, "too_close_to_tell": 10}, "mean_difference": 0.0, "mean_absolute_difference_as_percent_of_the_mean_size": 42.3, "mean_absolute_difference_in_changes_between_members_as_percent_of_their_mean_size": 36.7}}}]}